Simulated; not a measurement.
{"formula": "MgPt(BO3)2", "space_group": "R-3", "property": "band gap under pressure", "method": {"name": "r²SCAN, from cells of slightly less and more volume with the shape and atoms relaxed, at 0 K", "program": "dft", "known_error": "In our tests of r²SCAN on nine mostly stiff crystals without moments, the gap's dE/d ln V was on average 1.0 eV from the measured one and its dE/dP 7 meV per GPa, though a soft crystal's error per GPa can be many times that."}, "notes": ["The slopes leave out spin–orbit coupling, which can change them.", "The remaining notes are on the crystal's structure and ground state.", "In our tests on compounds of Rh, Ir, Pd, Pt or Au with oxygen or a halogen, the gap in r²SCAN was typically 30 to 50% narrower than HSE06's, which may itself be too wide."], "structure": {"cell": {"a": 4.661, "c": 14.709}, "sites": [["Mg", "3a", 0, 0, 0], ["Pt", "3b", 0, 0, 0.5], ["B", "6c", 0, 0, 0.2441], ["O", "18f", 0.0046, 0.2971, 0.2469]], "relaxed_in": "r²SCAN", "starting_structure": "a calculated one, made by putting other elements into a structure from the Materials Project or the Crystallography Open Database and relaxing it with the learned potential PET-OMat"}, "values": {"gap_slope_with_pressure_meV_per_GPa": 10.9, "gap_slope_with_log_volume_eV": -1.7, "least_direct_gap_slope_with_log_volume_eV": -2.6, "hydrostatic_bulk_modulus_GPa": 157}, "ground_state": {"method": "r²SCAN", "program": "dft", "energy_above_hull_meV_per_atom": 1, "band_gap_eV": 2.75, "band_gap_with_spin_orbit_eV": 2.78, "magnetic_order": "none"}, "notes_on_the_results": {"notes": ["With 2% less and more volume (steps of 0.02 in ln V), and the shape and atoms relaxed, the pressure changes by +3.28 and −2.99 GPa, which is a bulk modulus of 157 GPa. Each 1% of volume changes a by 0.20% and c by 0.59%.", "The r²SCAN gap changes by +34 meV when squeezed and by −34 meV when stretched, so dE/d ln V is −1.70 eV and dE/dP is 10.9 meV per GPa.", "The least direct gap changes by +53 meV when squeezed and by −51 meV when stretched, so its dE/d ln V is −2.60 eV and its dE/dP is 16.6 meV per GPa."]}, "run_times": {"this_property": ["r²SCAN relaxation in a fixed cell, 5 runs (10 atoms, 448 k-points): from 6 s to 12 s (both of those: 2 steps) on 16 vCPUs (AMD EPYC), summing to 45 s.", "r²SCAN single point with band energies, 3 runs (10 atoms, 100 k-points, bands at 41 k-points): 6 to 10 s each on 4 vCPUs (AMD EPYC), summing to 23 s.", "Together these used 14 vCPU-minutes."]}}